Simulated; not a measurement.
{"formula": "Cu3MgV4O14", "space_group": "P1", "property": "surface energy and band edges", "of": {"face": "(0 0 1)", "terminations": ["Cu, with O at 0.82 Å and O at 1.04 Å beneath it as cut", "Cu, with O at 0.87 Å, 2 O at 1.10 Å, V at 1.89 Å and O at 2.32 Å beneath it as cut"]}, "method": {"name": "r²SCAN on a slab, with HSE06 for the band edges that are marked so", "program": "dft"}, "notes": ["The cut breaks 12.9 Cu–O (1.92 to 1.97 Å) bonds per nm², for the two new faces together.", "The slab's two sides differ, so its energy and stress are their means, and any pair of numbers is in the order of the terminations.", "The slab is bare and stoichiometric. A learned potential (PET-OMat) chose its cut and starting positions, from which r²SCAN relaxed it, with its middle held.", "The remaining notes are on the crystal's structure and ground state.", "r²SCAN can choose the wrong magnetic order, or give one to a crystal that really has none."], "caution": "Some of these results are doubtful; see the notes after them.", "values": {"mean_surface_energy_J_per_m2": null, "ionisation_energy_eV": null, "electron_affinity_eV": null}, "structure": {"cell": {"a": 5.527, "b": 5.597, "c": 10.099, "alpha": 104.09, "beta": 103.53, "gamma": 92.44}, "sites": [["Cu", "1a", 0, 0, 0], ["Cu", "1a", 0.15, 0.8525, 0.5014], ["Cu", "1a", 0.6239, 0.6094, 0.5285], ["Mg", "1a", 0.7969, 0.4965, 0.0368], ["V", "1a", 0.3793, 0.7779, 0.225], ["V", "1a", 0.3805, 0.6789, 0.7998], ["V", "1a", 0.8403, 0.2293, 0.3022], ["V", "1a", 0.9393, 0.2286, 0.7272], ["O", "1a", 0.0335, 0.0627, 0.3846], ["O", "1a", 0.0856, 0.7641, 0.1162], ["O", "1a", 0.1998, 0.8654, 0.8763], ["O", "1a", 0.2519, 0.3666, 0.7684], ["O", "1a", 0.3759, 0.7174, 0.3856], ["O", "1a", 0.3906, 0.7378, 0.6382], ["O", "1a", 0.5308, 0.077, 0.2566], ["O", "1a", 0.5354, 0.5737, 0.1427], ["O", "1a", 0.6651, 0.7148, 0.9097], ["O", "1a", 0.7506, 0.4035, 0.6487], ["O", "1a", 0.8476, 0.5146, 0.4099], ["O", "1a", 0.8651, 0.2198, 0.8845], ["O", "1a", 0.9222, 0.2493, 0.1499], ["O", "1a", 0.9178, 0.9437, 0.6154]], "relaxed_in": "r²SCAN", "starting_structure": "a calculated one from the Materials Project", "slab": {"atoms": 66, "thickness_A": 28.4, "surface_cell": {"a": 5.53, "b": 5.6, "gamma": 92.4}}}, "ground_state": {"method": "r²SCAN", "program": "dft", "energy_above_hull_meV_per_atom": 4, "magnetic_order": "ferrimagnetic"}, "notes_on_the_results": {"notes": ["The slab, or the cell that it's set against, may not have kept the crystal's state of spins and orbitals, since the slab has under a quarter of that cell's gap. So its figures are unreliable, and none is given as a value.", "The remaining notes are on the crystal's structure and ground state.", "Without a U, the gap in r²SCAN of a compound with moments on an open d shell can be several times too narrow."], "on_the_method": {"known_error": "None applies, since it gives no value."}}, "run_times": {"this_property": ["The learned potential PET-OMat, first guess at the structure, which DFT may not use (22 atoms): 17 s on 4 vCPUs (AMD EPYC).", "The learned potential PET-OMat, screening and relaxations of candidate slabs, 4 runs (at most 96 atoms): from 2.3 min (1 face) to 10 min (16 faces) on 16 vCPUs, summing to 20 min.", "r²SCAN single point, 20 runs (spin-polarised): from 18 s (44 atoms, 6 k-points, cell with vacuum) to 17 min (66 atoms, 60 k-points, cell with vacuum) on 16 vCPUs, summing to 66 min.", "r²SCAN relaxation in a fixed cell, 4 runs (spin-polarised, cell with vacuum): from 64 s (44 atoms, 9 k-points, 6 steps) to 6.1 min (66 atoms, 12 k-points, 8 steps) on 16 vCPUs (Intel Xeon), summing to 13 min.", "r²SCAN single point with band energies, 3 runs (spin-polarised): from 21 s (22 atoms, 32 k-points, bands at 1 k-point) to 9.2 min (66 atoms, 36 k-points, bands at 38 k-points, cell with vacuum) on 16 vCPUs (Intel Xeon), summing to 17 min.", "HSE06 single point with band energies (22 atoms, 32 k-points, bands at 3 k-points, spin-polarised): 2.0 min on 16 vCPUs (AMD EPYC).", "HSE06 single point, 2 runs (44 atoms, spin-polarised, cell with vacuum): 4.0 min (9 k-points) and 5.5 min (6 k-points) on 16 vCPUs (Intel Xeon).", "Together these used 34 vCPU-hours.", "These runs were for 4 cuts of its faces together."]}}